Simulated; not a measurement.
{"material": "YIr2Si2", "space_group": "P4/nmm (129)", "method": "Plane-wave PAW DFT in our DFT code, on a perfect, fully ordered crystal, which may really be disordered, or stable only at another pressure or temperature. The main method, r²SCAN, relaxed it at 0 K within its space group, and searched its primitive cell for a lower electronic or magnetic state. Its Fermi surface is in r²SCAN, PBEsol, LAK (the meta-GGA of Lebeda, Aschebrock and Kümmel), HSE06 and r²SCAN with spin–orbit coupling, all from that structure and any moments, with no further search. Spin–orbit coupling is left out unless it's named. The interpolated bands were cut into sheets at a row of energies, for a thermal mean at 295 K, and Chambers's formula was summed over the electrons' semiclassical orbits on them, without magnetic breakdown. Except in any section on phonons, the scattering isn't calculated. Every state is assumed to have either the same mean free path λ or the same relaxation time, whose size then cancels from the weak-field Hall coefficient.", "definitions": "The Hall tensor R is that of E = (R B) × J, and is negative for electrons. Its mean is a third of its trace. The Hall density is 1/|eR|, from that mean, and counts the carriers only for a single round pocket. ρλ is the resistivity times an equal path, and its mean is that of the mean conductivity. The Hall mobility is the size of the mean R over the mean resistivity, so in an anisotropic metal it mixes directions. It's left out where the anisotropy is extreme, or puts it above the mobility for every choice of axes. The ballistic conductance is per area of the named plane. x lies along a, y in the plane of a and b, and z at right angles to both.", "tests": "Our tests, as shares of a Hall tensor's largest component (or of 0.5e-10 m³/C, if that is more), for assumed scattering: in the main method, finer meshes and sheets moved about 4,000 metals' tensors at 0 K by a median 0.3%, about one in 100 by over 10%, and the worst by 56%. Our own sum over the triangles stands in for the orbits where the usual sheets failed, where ρλ differs over tenfold between directions, or where the tensors at 0 and 295 K lie very far apart. In PBEsol, VASP with BoltzTraP2 repeated 131 cells of up to 8 atoms within a median 2.5% for equal paths and 5% for equal times, though a tenth were over about 20% off, and the worst 73%. The finer settings moved the mean transverse magnetoresistance at 100 T nm by a median 0.3% of itself and up to 20%, where it's over 0.001%. HSE06's k-mesh is twice as coarse as the others', and neither it nor the phonons' meshes were tested.", "lab_check": "Our Hall coefficients missed their lab check, which was fixed beforehand for equal paths. In 15 nonmagnetic compounds at room temperature, two of them silicides and none an aluminide, the main method's differed from the measured ones by a median 59%, with one sign wrong, and 5 of 14 elements' signs were wrong too. For equal times the compounds' differed by 57%, with no sign wrong. With the phonons' own scattering they differed by 39%, with no sign wrong, in the 14 that gave a value. Most of the measurements are of films or were read off figures, and three doubtful ones were left out. Other studies of three of our worst misses, which we looked for only afterwards, differ from those used by up to tenfold and lie nearer to ours, so these figures may overstate our errors up to twofold.", "doubts": ["Some of these results are doubtful; see the notes after them."], "with_the_phonons'_scattering": "Its phonons weren't calculated, so its stability is unchecked too.", "Hall_coefficient_at_295_K_for_assumed_scattering_1e-10_m3_C": {"r²SCAN": {"equal_mean_free_paths": {"field along a": 4.22, "field along c": -0.009, "mean": 2.81}, "equal_relaxation_times": {"field along a": 5.57, "field along c": -1.17, "mean": 3.32}}, "PBEsol": {"equal_mean_free_paths": {"field along a": 3.65, "field along c": 0.103, "mean": 2.46}, "equal_relaxation_times": {"field along a": 4.72, "field along c": -1.06, "mean": 2.8}}, "LAK": {"equal_mean_free_paths": {"field along a": 4.23, "field along c": -0.157, "mean": 2.77}, "equal_relaxation_times": {"field along a": 5.91, "field along c": -1.26, "mean": 3.52}}, "HSE06": {"equal_mean_free_paths": {"field along a": 2.78, "field along c": -0.412, "mean": 1.71}, "equal_relaxation_times": {"field along a": 4.92, "field along c": -1.41, "mean": 2.81}}, "r²SCAN with spin–orbit coupling": {"equal_mean_free_paths": {"field along a": 0.727, "field along c": -0.307, "mean": 0.382}, "equal_relaxation_times": {"field along a": 1.3, "field along c": -1.44, "mean": 0.385}}}, "its_mean_for_equal_paths": {"sign": "All 5 methods with a value have it positive, though they share that assumption.", "range_across_methods_1e-10_m3_C": 2.43, "as_percent_of_their_mean_size": 120.0}, "from_that_mean": {"r²SCAN": {"sign": "as of holes", "Hall_density_1e22_per_cm3": 2.22, "Hall_density_per_atom": 0.368, "Hall_mobility_for_each_nm_of_path_cm2_V_s": 1.8}, "PBEsol": {"sign": "as of holes", "Hall_density_1e22_per_cm3": 2.53, "Hall_density_per_atom": 0.42, "Hall_mobility_for_each_nm_of_path_cm2_V_s": 1.6}, "LAK": {"sign": "as of holes", "Hall_density_1e22_per_cm3": 2.25, "Hall_density_per_atom": 0.374, "Hall_mobility_for_each_nm_of_path_cm2_V_s": 1.76}, "HSE06": {"sign": "as of holes", "Hall_density_1e22_per_cm3": 3.64, "Hall_density_per_atom": 0.604, "Hall_mobility_for_each_nm_of_path_cm2_V_s": 1.06}, "r²SCAN with spin–orbit coupling": {"sign": "as of holes", "Hall_density_1e22_per_cm3": 16.3, "Hall_density_per_atom": 2.71, "Hall_mobility_for_each_nm_of_path_cm2_V_s": 0.237}}, "by_band_in_r²SCAN_for_equal_paths": {"about": "The bands near the Fermi level, upwards in energy, but for those with next to no part. Two that a screw axis sticks together on a face of the zone count as one.", "bands": [{"percent_of_the_conductivity": 12.5, "part_of_the_mean_Hall_coefficient_1e-10_m3_C": 4.35}, {"percent_of_the_conductivity": 60.3, "part_of_the_mean_Hall_coefficient_1e-10_m3_C": -0.824}, {"percent_of_the_conductivity": 27.2, "part_of_the_mean_Hall_coefficient_1e-10_m3_C": -0.712}]}, "magnetoresistance": {"about": "The rise of the resistivity in a field, in % and to no finer than 0.001, for equal paths. It depends only on the field times the path. A mean is over fields and currents along x, y and z. These values have no lab check.", "transverse_mean": {"r²SCAN": {"100 T nm": 1.5, "1000 T nm": 47.0}, "PBEsol": {"100 T nm": 1.5, "1000 T nm": 43.0}, "LAK": {"100 T nm": 1.6, "1000 T nm": 48.0}, "HSE06": {"100 T nm": 2.0, "1000 T nm": 57.0}, "r²SCAN with spin–orbit coupling": {"100 T nm": 1.1, "1000 T nm": 32.0}}, "longitudinal_mean": {"r²SCAN": {"100 T nm": 0.47, "1000 T nm": 8.3}, "PBEsol": {"100 T nm": 0.51, "1000 T nm": 8.7}, "LAK": {"100 T nm": 0.5, "1000 T nm": 8.7}, "HSE06": {"100 T nm": 0.65, "1000 T nm": 10.0}, "r²SCAN with spin–orbit coupling": {"100 T nm": 0.21, "1000 T nm": 5.2}}, "in_r²SCAN_at_100_T_nm": {"field along x": {"current along x": 0.2, "current along y": 0.59, "current along z": 3.1}, "field along y": {"current along x": 0.6, "current along y": 0.2, "current along z": 3.1}, "field along z": {"current along x": 0.91, "current along y": 0.91, "current along z": 1.0}}}, "Fermi_surface": {"r²SCAN": {"rho_lambda_1e-16_ohm_m2": {"along a": 11.9, "along c": 43.7, "mean": 15.7}, "mean_speed_1e5_m_s": 5.37, "ballistic_conductance_1e15_S_m2": {"(001)": 0.235, "(100)": 0.565, "(110)": 0.56, "(101)": 0.538, "(111)": 0.543}}, "PBEsol": {"rho_lambda_1e-16_ohm_m2": {"along a": 11.8, "along c": 40.2, "mean": 15.4}, "mean_speed_1e5_m_s": 5.04, "ballistic_conductance_1e15_S_m2": {"(001)": 0.25, "(100)": 0.569, "(110)": 0.569, "(101)": 0.544, "(111)": 0.552}}, "LAK": {"rho_lambda_1e-16_ohm_m2": {"along a": 11.9, "along c": 45.6, "mean": 15.8}, "mean_speed_1e5_m_s": 5.43, "ballistic_conductance_1e15_S_m2": {"(001)": 0.23, "(100)": 0.563, "(110)": 0.559, "(101)": 0.535, "(111)": 0.541}}, "HSE06": {"rho_lambda_1e-16_ohm_m2": {"along a": 12.1, "along c": 50.0, "mean": 16.2}, "mean_speed_1e5_m_s": 6.09, "ballistic_conductance_1e15_S_m2": {"(001)": 0.217, "(100)": 0.554, "(110)": 0.548, "(101)": 0.525, "(111)": 0.53}}, "r²SCAN with spin–orbit coupling": {"rho_lambda_1e-16_ohm_m2": {"along a": 12.5, "along c": 37.7, "mean": 16.1}, "mean_speed_1e5_m_s": 5.01, "ballistic_conductance_1e15_S_m2": {"(001)": 0.241, "(100)": 0.542, "(110)": 0.521, "(101)": 0.523, "(111)": 0.509}}}, "at_0_K": {"Hall_coefficient_1e-10_m3_C": {"r²SCAN": {"equal_mean_free_paths": {"field along a": 4.07, "field along c": -0.532, "mean": 2.54}, "equal_relaxation_times": {"field along a": 6.2, "field along c": -1.21, "mean": 3.73}}}, "largest_change_of_a_component_with_finer_meshes_and_sheets_in_r²SCAN": {"equal_mean_free_paths": {"1e-10_m3_C": 0.008, "percent_of_the_largest_component": 0.2}, "equal_relaxation_times": {"1e-10_m3_C": 0.024, "percent_of_the_largest_component": 0.4}}}, "copper_calculated_likewise": {"Hall_coefficient_at_295_K_1e-10_m3_C": {"with_the_phonons'_scattering": {"r²SCAN": -0.399, "PBEsol": -0.389, "RPBE": -0.477}, "equal_mean_free_paths": {"r²SCAN": -0.357, "PBEsol": -0.358, "LAK": -0.35, "HSE06": -0.375}, "equal_relaxation_times": {"r²SCAN": -0.452, "PBEsol": -0.453, "LAK": -0.444, "HSE06": -0.472}}, "transverse_magnetoresistance_at_100_T_nm_percent": {"r²SCAN": 0.027, "PBEsol": 0.027, "LAK": 0.027, "HSE06": 0.028}}, "structure_in_r²SCAN": {"conventional_cell": {"lengths_A": [4.1113, 4.1113, 9.8054], "angles_deg": [90.0, 90.0, 90.0]}, "primitive_vectors_A": [[4.1113, 0.0, 0.0], [0.0, 4.1113, 0.0], [0.0, 0.0, 9.8054]], "fractional_sites": [["Y", 0.5, 0.0, 0.2544], ["Y", 0.0, 0.5, 0.7456], ["Ir", 0.0, 0.0, 0.0], ["Ir", 0.5, 0.5, 0.0], ["Ir", 0.5, 0.0, 0.6286], ["Ir", 0.0, 0.5, 0.3714], ["Si", 0.0, 0.0, 0.5], ["Si", 0.5, 0.5, 0.5], ["Si", 0.5, 0.0, 0.8695], ["Si", 0.0, 0.5, 0.1305]]}, "notes_on_the_results": {"doubts": ["In HSE06 the program warned of a possible lower state, with a gap or unpaired spins, though true metals can get that warning too. None was searched for.", "In r²SCAN its ρλ differs 3.7-fold between directions, so a polycrystal's Hall coefficient can lie far from this mean."]}, "run_times": ["r²SCAN relaxation of the crystal, with a search for lower electronic states, in our DFT code (10 atoms): 177 s on 32 vCPUs (Intel Xeon).", "r²SCAN Fermi sheets at 295 K, with their orbits in a magnetic field, in our DFT code (10 atoms): 116 s on 16 vCPUs (Intel Xeon).", "r²SCAN Fermi sheets at 0 K, with their orbits in a magnetic field, in our DFT code, 2 runs (10 atoms): 15 to 97 s each on 16 vCPUs (AMD EPYC, Intel Xeon).", "PBEsol Fermi sheets at 295 K, with their orbits in a magnetic field, in our DFT code (10 atoms): 138 s on 16 vCPUs (Intel Xeon).", "LAK Fermi sheets at 295 K, with their orbits in a magnetic field, in our DFT code (10 atoms): 112 s on 16 vCPUs (Intel Xeon).", "HSE06 Fermi sheets at 295 K, with their orbits in a magnetic field, in our DFT code (10 atoms): 211 s on 16 vCPUs (Intel Xeon).", "r²SCAN with spin–orbit coupling Fermi sheets at 295 K, with their orbits in a magnetic field, in our DFT code (10 atoms): 254 s on 16 vCPUs (Intel Xeon)."]}